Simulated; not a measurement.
{"formula": "Fe2Ni5Ir2", "space_group": "C2/m", "property": "electric field gradients and quadrupole couplings", "method": {"name": "r²SCAN", "program": "our DFT code", "known_error": "These runs use our DFT code's usual PAW data, as the ground state did."}, "notes": ["The gradients are for atoms at rest. Vzz is the tensor's principal value of largest size. A coupling is the size of eQVzz/h, for the isotope's tabulated quadrupole moment Q (Stone, IAEA, INDC(NDS)-0833, 2021). A site's number counts its element's sites in the structure's order.", "Spin–orbit coupling is left out, which can move the gradients at and beside Ir. In our tests it moved some heavy elements' by next to nothing, and Bi's in Bi₂Se₃ by over half.", "The gradients are those of the magnetic state, whose order, uneven filling of the orbitals or slight distortion can give a site a gradient or an asymmetry that the structure's symmetry forbids. Where it makes a site's atoms differ, the largest is given. An NQR line leaves out the hyperfine field of that order, which would split it.", "The remaining notes are on the crystal's structure and ground state.", "r²SCAN puts the magnetic metals Cr, Fe and Co too low in energy beside many of their compounds, so one that has been made can seem unstable, most of all where that element is among its competing phases.", "r²SCAN can give a metal moments that are too large, or that the real one lacks, and can choose the wrong order."], "caution": "Some of these results are doubtful; see the notes after them.", "values": {"sites": {"Fe": {"Vzz_1e21_V_per_m2": 2.05, "asymmetry": 0.46}, "Ni1": {"Vzz_1e21_V_per_m2": -1.96, "asymmetry": 0.92, "isotope": "61Ni", "quadrupole_coupling_size_MHz": 7.67, "highest_NQR_line_MHz": 4.35}, "Ni2": {"Vzz_1e21_V_per_m2": -2.92, "asymmetry": 0.01, "isotope": "61Ni", "quadrupole_coupling_size_MHz": 11.4, "highest_NQR_line_MHz": 5.72}, "Ni3": {"Vzz_1e21_V_per_m2": -0.54, "asymmetry": 0.76, "isotope": "61Ni", "quadrupole_coupling_size_MHz": 2.1, "highest_NQR_line_MHz": 1.15}, "Ir": {"Vzz_1e21_V_per_m2": 6.55, "asymmetry": 0.57, "Vzz_axis": "along a", "isotope": "191Ir", "quadrupole_coupling_size_MHz": 129, "highest_NQR_line_MHz": 68.1}}}, "structure": {"cell": {"a": 13.275, "b": 2.617, "c": 6.342, "beta": 103.59}, "sites": [["Fe", "4i", 0.3439, 0, 0.0073], ["Ni", "2a", 0, 0, 0], ["Ni", "4i", 0.0713, 0, 0.6661], ["Ni", "4i", 0.4135, 0, 0.672], ["Ir", "4i", 0.2582, 0, 0.3231]], "relaxed_in": "r²SCAN", "starting_structure": "a calculated one from the Alexandria database"}, "ground_state": {"method": "r²SCAN", "program": "our DFT code", "energy_above_hull_meV_per_atom": 94, "magnetic_order": "ferromagnetic"}, "notes_on_the_results": {"notes": ["By Löwdin's projections in our DFT code, Ir's d orbitals hold 8.06 electrons, and dxy + dx²−y² − (dxz + dyz)/2 − dz² is −0.11, with z along the axis of Vzz. These counts move charge from anions to cations, so they compare only between sites with like neighbours, and to about 0.03 electron. A positive imbalance makes Vzz more positive, but uneven p orbitals, which aren't counted, often outweigh it.", "The gradient at Ir is less sure than the known error says.", "The gradient at Ni1, Ni2 and Ni3 is less sure than the known error says. In our repeats of gradients over 0.3 × 10²¹ V/m² that passed our other checks, our DFT code's and VASP's sizes differed by over a quarter at 17 of 48 sites of Ni, against 4% of the sites of most other elements.", "At Fe, Ni1, Ni2 and Ni3, a coarser mesh of k-points may change the gradient by up to a quarter, or by 0.04 × 10²¹ V/m² where it is small.", "Where the asymmetry is near 1, Vzz's sign and axis say little."]}, "run_times": {"this_property": ["Our DFT code, r²SCAN single point with electric field gradients (9 atoms, 4,480 k-points, spin-polarised): 6.8 min on 16 vCPUs (Intel Xeon).", "Our DFT code, r²SCAN single point with electric field gradients on a coarser k-mesh as a check (9 atoms, 1,800 k-points, spin-polarised): 3.0 min on 16 vCPUs (Intel Xeon).", "Our DFT code, r²SCAN single point (9 atoms, 960 k-points, spin-polarised): 2.0 min on 16 vCPUs (Intel Xeon).", "Together these used 3.2 vCPU-hours."]}}